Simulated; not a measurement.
{"formula": "Mg2MnCr3S8", "space_group": "R-3m", "property": "electric field gradients and quadrupole couplings", "method": {"name": "r²SCAN", "program": "dft", "known_error": "In our tests on 74 crystals, none a known magnet or with a U, 83 quadrupole couplings lay typically 10% from the measured ones, but small ones can be far off, and in four salts with nearly degenerate d orbitals Fe's Mössbauer splittings were mostly 1.6 to 3 times too large."}, "notes": ["The gradients are for atoms at rest. Vzz is the tensor's principal value of largest size. A coupling is the size of eQVzz/h, for the isotope's tabulated quadrupole moment Q (Stone, IAEA, INDC(NDS)-0833, 2021). A site's number counts its element's sites in the structure's order.", "The gradients are those of the magnetic state, whose order, uneven filling of the orbitals or slight distortion can give a site a gradient or an asymmetry that the structure's symmetry forbids. Where it makes a site's atoms differ, the largest is given. An NQR line leaves out the hyperfine field of that order, which would split it.", "The remaining notes are on the crystal's structure and ground state.", "Without a U, r²SCAN can turn an insulating sulfide or selenide with moments into a metal, as r²SCAN did GaV₄S₈ in our tests, though most such metals had no gap in HSE06 either.", "r²SCAN can give a metal moments that are too large, or that the real one lacks, and can choose the wrong order."], "caution": "Some of these results are doubtful; see the notes after them.", "values": {"sites": {"Mg": {"Vzz_1e21_V_per_m2": -0.08, "asymmetry": 0.0, "isotope": "25Mg", "quadrupole_coupling_size_MHz": 0.396, "highest_NQR_line_MHz": 0.119}, "Mn": {"Vzz_1e21_V_per_m2": -0.97, "asymmetry": 0.0, "Vzz_axis": "along c", "isotope": "55Mn", "quadrupole_coupling_size_MHz": 7.76, "highest_NQR_line_MHz": 2.33}, "Cr": {"Vzz_1e21_V_per_m2": -0.96, "asymmetry": 0.78, "isotope": "53Cr", "quadrupole_coupling_size_MHz": 3.49, "highest_NQR_line_MHz": 1.92}, "S1": {"Vzz_1e21_V_per_m2": -0.76, "asymmetry": 0.0, "isotope": "33S", "quadrupole_coupling_size_MHz": 1.27, "highest_NQR_line_MHz": 0.637}, "S2": {"Vzz_1e21_V_per_m2": -0.98, "asymmetry": 0.56, "isotope": "33S", "quadrupole_coupling_size_MHz": 1.64, "highest_NQR_line_MHz": 0.861}}}, "structure": {"cell": {"a": 7.218, "c": 17.668}, "sites": [["Mg", "6c", 0, 0, 0.3758], ["Mn", "3a", 0, 0, 0], ["Cr", "9d", 0.5, 0, 0.5], ["S", "6c", 0, 0, 0.2378], ["S", "18h", 0.1513, 0.8487, 0.0893]], "relaxed_in": "r²SCAN", "starting_structure": "a calculated one from the Materials Project"}, "ground_state": {"method": "r²SCAN", "program": "dft", "energy_above_hull_meV_per_atom": 26, "magnetic_order": "ferromagnetic"}, "notes_on_the_results": {"notes": ["By Löwdin's projections, Mn's d orbitals hold 5.30 electrons, and dxy + dx²−y² − (dxz + dyz)/2 − dz² is −0.01, with z along the axis of Vzz. These counts move charge from anions to cations, so they compare only between sites with like neighbours, and to about 0.03 electron. A positive imbalance makes Vzz more positive, but uneven p orbitals, which aren't counted, often outweigh it.", "At Mg, Cr, S1 and S2, a coarser mesh of k-points may change the gradient by up to a quarter, or by 0.04 × 10²¹ V/m² where it is small.", "The remaining notes are on the crystal's structure and ground state.", "The Mn ions lie on a symmetry axis and, by a rough count from the net moment, may have their d level partly filled, and no run started from a Jahn–Teller distortion that alternates from ion to ion. So r²SCAN could have missed a gap that needs such a distortion, or an order of the orbitals or charges."]}, "run_times": {"this_property": ["r²SCAN single point with electric field gradients, 2 runs (14 atoms, spin-polarised): 26 s (7×7×7 k-mesh) and 38 s (9×9×9 k-mesh) on 16 vCPUs (AMD EPYC).", "r²SCAN single point (14 atoms, 7×7×7 k-mesh, spin-polarised): 28 s on 16 vCPUs (AMD EPYC).", "Together these used 25 vCPU-minutes."]}}